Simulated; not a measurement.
{"formula": "BaCuScTe2Se", "space_group": "Cmcm", "property": "point defect", "of": {"defect": "K on Ba's site"}, "method": {"name": "r²SCAN+rVV10 supercell at one k-point, searched from several starting structures in PBEsol, corrected for its size, and set against HSE06's band edges", "program": "VASP 6.6.1, with our DFT code for the band edges and the permittivity, and pydefect 0.10.1 for the correction", "known_error": "Twenty-four acceptors' levels were 0.26 eV from measured ones on average, and mostly too deep; formation energies were 0.5 eV off for Schottky and Frenkel pairs, nearly all in halides, and a like calculation of neutral oxygen vacancies was 0.8 eV off."}, "notes": ["Charges from +1 to −1 were calculated, in a supercell of 48 atoms whose images lie 9.6 Å apart. There, at one mean-value k-point, away from Γ, VASP relaxed eight defect structures with PBEsol, and then, with r²SCAN+rVV10, the best at each charge that the defect held. A relaxation stops, often at its first step in the second functional, once it is predicted to gain under 4 meV more in the first or 8 meV in the second, and that gain is counted. One that runs out of steps may have up to 50 meV left. The size correction (after Kumagai and Oba) uses a static permittivity of 15 to 25 by axis.", "Only the nearest neighbours are listed, so longer bonds may be left out.", "The remaining notes are on the crystal's structure and ground state.", "r²SCAN+rVV10 puts Cu's and Ag's filled d levels too high, so such a compound's gap is typically 0.6 to 1.1 eV too narrow, and can close.", "With spin–orbit coupling a gap in r²SCAN+rVV10 is usually too narrow, so it needn't be nearer the real one than the gap without."], "structure": {"cell": {"a": 4.225, "b": 14.522, "c": 10.556}, "sites": [["Ba", "4c", 0, 0.2656, 0.25], ["Cu", "4c", 0, 0.5277, 0.25], ["Sc", "4a", 0, 0, 0], ["Te", "8f", 0, 0.3652, 0.5535], ["Se", "4c", 0, 0.9393, 0.25]], "relaxed_in": "r²SCAN+rVV10", "starting_structure": "a calculated one from the Open Quantum Materials Database"}, "values": {"host_band_gap_eV": 1.01, "stable_charges": [0, -1], "transition_levels": [{"charges": "0/-1", "above_valence_band_eV": 0.01, "below_conduction_band_eV": 1.0, "kind": "shallow acceptor"}], "formation_energy_with_fermi_level_at_valence_band_top_eV": {"0": 0.4, "-1": 0.41}, "formation_energy_with_fermi_level_in_mid_gap_eV": -0.1, "growth_for_these_energies": {"favours_the_defect": "most", "chemical_potentials_from_elements_at_0_K_eV": {"K": -2.13, "Ba": -4.14}, "in_equilibrium_with": ["solid BaCuScSe₃ from OQMD", "solid BaCuScTe₃ from OQMD", "solid Cu₇Te₄ from OQMD", "solid BaSc₂Se₄ (structure by analogy)", "solid KScSe₂ (structure by analogy)", "solid KBa₆Cu₃Te₁₄ (structure by analogy)"]}}, "ground_state": {"method": "r²SCAN+rVV10", "program": "our DFT code", "energy_above_hull_meV_per_atom": 4, "magnetic_order": "none"}, "notes_on_the_results": {"notes": ["Aligned by the mean electrostatic potential, HSE06's valence-band top lies 0.36 eV below r²SCAN+rVV10's, and its conduction-band bottom 0.14 eV above r²SCAN+rVV10's, whose gap is 0.51 eV with the supercell's settings. These values leave out spin–orbit coupling, which narrows the ground state's gap by 0.14 eV. Unless it is said below, a deep level stays put while those edges move, so its depth changes by that edge's shift.", "The level (0/−1) is shallow: no deeper state of its hole was found by a search that began in PBEsol, and a hydrogen-like model with a calculated band mass of 0.4 free-electron masses binds it by roughly 0.015 eV.", "At a charge of −1, it has 2 Se at 3.32 Å, 6 Te at 3.50 Å and 1 Cu at 3.88 Å, where Ba had 2 Se at 3.29 Å, 6 Te at 3.52 Å and 1 Cu at 3.81 Å.", "These energies put the crystal 4 meV per atom above its competing phases of other formulas, which is within the functional's error, so it is taken as level with them, which narrows the chemical potentials' range or fixes them.", "With the Fermi level less than 0.60 eV below the conduction-band bottom its energy is below zero, so it would form until it had pushed the Fermi level back."]}, "run_times": {"this_property": ["Our DFT code, r²SCAN single point, 2 runs (12 atoms): 16 s (48 k-points) and 30 s (144 k-points) on 4 vCPUs (AMD EPYC).", "Our DFT code, r²SCAN single point with band energies (12 atoms, 96 k-points, bands at 99 k-points): 16 s on 16 vCPUs (AMD EPYC).", "Our DFT code, r²SCAN single point with band energies (12 atoms, 96 k-points, bands at 8 k-points): 22 s on 4 vCPUs (AMD EPYC).", "Our DFT code, HSE06 single point with band energies (12 atoms, 81 k-points, bands at 1 k-point): 3.4 min on 16 vCPUs (AMD EPYC).", "Our DFT code, HSE06 single point (12 atoms, 81 k-points): 3.7 min on 16 vCPUs (AMD EPYC).", "Our DFT code, r²SCAN single point with band energies (12 atoms, 81 k-points, bands at 4 k-points): 14 s on 4 vCPUs (Intel Xeon).", "Our DFT code, r²SCAN DFPT Γ-point phonons, permittivity and Born charges with their ground state (12 atoms, 96 k-points, 324-point k-mesh for the density and further k-points of its own for the field's response): 3.1 min on 16 vCPUs (AMD EPYC).", "pydefect, finite-size charge corrections, 7 runs: 2 to 3 s each on 4 vCPUs (AMD EPYC), summing to 15 s.", "Its runs, timed or not, include those on the perfect crystal, and any on an element, but not those behind its hull of competing phases."]}}